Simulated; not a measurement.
{"material": "amorphous SiO₂/largely crystalline HfO₂ with an oxide layer of 75% B and 25% Nb", "family": "dipole layers between amorphous silica and largely crystalline hafnia", "design": {"dopant": "Nb", "codopant": "B", "share": 75}, "added_cations_1e14_per_cm2": {"B": 5.44, "Nb": 1.81}, "method": "Learned potentials made this structure. NEP89 quenched the two films, and PET-MAD relaxed them, and then, with every mass set to 25 u, melted the middle of the stack at 5000 K, held it at 3200 K for 4.5 ps, cooled it to 1400 K in 9 ps and then to 100 K, and relaxed it. r²SCAN at 500 eV (PAW, Γ point, dipole correction) then relaxed it for up to 12 steps, towards 0.12 eV/Å. Atoms tagged 0 stayed where the potentials put them, and those tagged 2 moved as one body. The undoped stacks' and crystalline oxides' values were calculated beforehand in the DFT code, with the same PAW files. A threshold shift is the vacuum step of a blank, which is the same stack with a layer of HfO₂, less this stack's.", "check_against_measurements": "This method missed its check: for six elements, differences between mean shifts were 0.32 V off, where 0.25 was allowed and predicting no change gives 0.44. That supports a large change's direction, and not its size. The other quantities are unchecked. No measured shift was compared for B. No measured shift was compared for Nb.", "limits": "There is no silicon channel, gate metal or fixed charge, and the layer was put at the interface by hand. The potentials have no explicit long-range electrostatics. PET-MAD's energies favour large dipoles more than r²SCAN's do, so it probably exaggerates differences between layers. The slab's free faces can set its gap. The melt's height is fixed by an assumed volume for each oxide, which the added thickness mostly repeats.", "note": "This is one small glass. Its step scatters from glass to glass by 0.6 to 1.2 V, depending on the layer, so only the mean of many is a prediction. A state's shares are as the DFT code divides it among the atoms, and another division would give other shares.", "zero_of_the_shifts": "The blank only adds HfO₂ to HfO₂, which should shift nothing, yet its vacuum step lies 0.26 ± 0.05 V from that of the stack with no layer, for an unknown cause. So the zero of these shifts is unsure by about that much, and those from the blank were mostly more negative than the measured ones. This layer's mean shift is negative from the blank and positive from the stack with no layer, so the calculation doesn't show which way it moves a threshold.", "threshold_shift_of_all_cells_V": {"mean": -0.099, "standard_error": 0.079, "cells": 126, "mean_from_the_stack_with_no_layer": 0.168}, "r2SCAN": {"vacuum_step_hafnia_less_silica_eV": -3.157, "slab_gap_eV": 1.763, "highest_filled_state_shares": {"O": 0.95, "Si": 0.05, "Hf": 0.0, "B": 0.0, "Nb": 0.0}, "lowest_empty_state_shares": {"O": 0.3, "Si": 0.0, "Hf": 0.05, "B": 0.0, "Nb": 0.64}, "threshold_shift_V": 2.423, "largest_force_left_eV_per_angstrom": 0.275, "dopants": {"B": {"effective_coordination_number": 2.96, "oxygen_bond_angstrom": 1.366, "share_of_its_oxygens_on_Si": 0.44, "share_of_its_oxygens_on_Hf": 0.25}, "Nb": {"effective_coordination_number": 4.65, "oxygen_bond_angstrom": 1.923, "share_of_its_oxygens_on_Si": 0.09, "share_of_its_oxygens_on_Hf": 0.73}}, "Si_O_Si_bridges": 44, "oxygens_on_one_Si": 9, "O_O_bonds": 0}, "structure_from_the_learned_potentials": {"cell_angstrom": [10.5, 10.5, 29.0], "elements": "O O Si O O O O O O O Si O O O Si Si O O Si Si O O Si Si O O Si O Si Si O Si Si Si Si Si O Si Si O Si O Si O O O O O Si O O O O O O Si O O O O O O O Si O O Si O O O O O O Hf Hf Hf O O O Hf O O O O O Hf O O O Hf Hf Hf O O O Hf O O O O O Hf O O O O O O O Hf O O O O Hf O Hf O O Hf Hf O O O Hf O O O O O Hf O Hf Hf Hf Hf O Hf O O O Hf O Hf O O O O B B O O B O O O B O O B O O O Nb B Nb", "tags": "1010001011010010111101101000001110001111111110101111000010000010000101112211222121112211111212222121121221212212111112122111222222211112111222211111111111111111111111", "positions_angstrom": [[8.27, 8.629, 10.058], [10.096, 2.97, 6.121], [1.119, 8.283, 10.562], [10.276, 7.886, 8.244], [8.275, 9.634, 7.601], [0.673, 5.413, 7.363], [8.02, 5.979, 10.575], [6.567, 9.819, 5.456], [3.136, 5.853, 11.19], [10.197, 7.911, 11.396], [7.968, 6.648, 6.47], [8.717, 6.336, 14.223], [10.433, 0.871, 7.666], [6.603, 4.826, 8.462], [4.885, 7.044, 13.735], [10.237, 1.318, 6.111], [5.111, 3.03, 13.449], [7.557, 2.314, 12.527], [5.976, 1.938, 12.608], [2.306, 4.51, 11.406], [8.426, 7.992, 5.614], [3.609, 3.79, 15.628], [4.748, 4.162, 14.53], [3.906, 7.888, 8.02], [4.338, 5.527, 13.786], [9.047, 0.356, 5.487], [1.273, 0.52, 8.497], [5.052, 3.951, 6.641], [8.095, 9.594, 5.988], [8.754, 8.41, 8.553], [5.894, 3.985, 10.613], [3.923, 7.322, 10.952], [4.712, 2.891, 10.275], [2.573, 0.771, 5.957], [4.541, 2.48, 7.091], [5.128, 10.182, 6.121], [2.451, 8.267, 11.433], [9.166, 2.339, 12.373], [8.627, 7.442, 11.133], [5.442, 6.525, 10.418], [6.504, 5.415, 10.029], [4.687, 7.78, 12.356], [0.563, 4.072, 14.065], [3.326, 3.308, 11.004], [1.741, 4.356, 12.98], [2.347, 10.496, 7.392], [5.298, 1.642, 11.166], [4.578, 6.407, 7.871], [0.141, 3.068, 9.739], [0.987, 4.246, 10.46], [6.085, 4.409, 15.437], [9.608, 2.445, 10.828], [7.896, 7.128, 8.039], [5.435, 1.147, 6.803], [3.135, 2.264, 6.295], [9.962, 4.317, 7.083], [5.839, 0.581, 13.515], [4.354, 2.448, 8.698], [2.32, 7.533, 7.781], [6.473, 6.124, 6.113], [8.878, 5.3, 6.36], [1.109, 0.936, 5.276], [4.02, 8.29, 9.569], [0.96, 6.769, 8.257], [9.624, 3.639, 8.53], [4.681, 8.892, 7.006], [5.628, 5.337, 7.264], [1.302, 1.953, 9.31], [3.78, 10.468, 5.197], [1.17, 6.775, 9.832], [9.745, 3.567, 13.266], [1.07, 9.75, 9.621], [5.823, 5.607, 21.792], [7.077, 2.105, 23.374], [8.606, 4.003, 18.561], [5.792, 2.166, 19.74], [8.546, 5.609, 21.979], [5.823, 2.106, 21.791], [5.785, 0.356, 23.748], [2.836, 7.489, 17.676], [5.784, 7.362, 23.748], [10.335, 9.082, 18.219], [0.19, 5.382, 15.026], [4.81, 7.794, 17.389], [0.531, 3.858, 23.74], [9.662, 7.358, 22.266], [9.941, 3.904, 20.202], [9.876, 7.267, 20.11], [7.28, 3.486, 17.19], [3.416, 0.555, 18.038], [8.744, 0.11, 18.484], [7.08, 9.104, 23.374], [7.135, 3.735, 19.899], [3.298, 2.108, 21.988], [5.826, 9.102, 21.79], [9.66, 3.857, 22.266], [0.531, 0.357, 23.741], [5.349, 10.193, 17.781], [8.547, 9.106, 21.98], [4.588, 3.942, 20.179], [3.543, 10.422, 16.099], [4.41, 7.36, 22.278], [10.154, 9.397, 14.118], [8.227, 7.356, 23.796], [2.972, 3.858, 23.8], [7.638, 8.758, 18.82], [5.784, 3.86, 23.749], [2.398, 5.563, 17.854], [8.225, 3.858, 23.792], [1.822, 9.106, 23.373], [1.874, 3.637, 19.333], [0.53, 7.357, 23.741], [5.011, 7.312, 20.047], [9.551, 2.107, 18.317], [5.843, 5.456, 19.656], [5.273, 4.732, 17.694], [0.572, 2.149, 19.694], [0.574, 5.602, 21.784], [8.901, 10.178, 16.539], [1.824, 5.605, 23.372], [7.079, 5.608, 23.373], [2.993, 9.185, 18.778], [1.872, 0.656, 19.457], [8.019, 10.174, 13.443], [9.661, 0.358, 22.268], [3.295, 9.11, 21.988], [2.971, 0.358, 23.803], [3.296, 5.609, 21.986], [0.57, 2.105, 21.786], [8.227, 0.356, 23.795], [4.412, 0.358, 22.279], [9.966, 0.258, 20.156], [9.035, 7.292, 18.297], [1.118, 9.213, 19.779], [5.737, 9.176, 19.476], [4.412, 3.86, 22.276], [4.124, 7.952, 14.873], [3.3, 3.805, 17.557], [1.842, 7.279, 19.554], [0.572, 9.103, 21.786], [8.544, 2.107, 21.979], [1.824, 2.107, 23.372], [2.97, 7.358, 23.801], [0.936, 5.461, 19.61], [6.543, 9.608, 15.182], [4.491, 2.245, 18.188], [7.566, 5.942, 18.655], [4.624, 0.379, 20.145], [7.655, 7.006, 13.676], [1.288, 1.89, 15.998], [1.603, 8.326, 16.402], [6.436, 6.961, 14.266], [6.224, 4.219, 16.758], [9.619, 7.304, 16.202], [0.971, 2.882, 15.136], [7.139, 0.733, 19.45], [9.69, 6.334, 15.154], [10.058, 5.432, 18.144], [2.087, 2.113, 17.127], [9.357, 10.353, 13.49], [7.818, 7.659, 12.507], [0.842, 0.593, 15.912], [9.892, 0.978, 12.966], [0.028, 9.371, 15.951], [6.818, 10.303, 14.023], [4.931, 9.212, 16.036]]}, "structure_after_r2SCAN": {"cell_angstrom": [10.5, 10.5, 29.0], "elements": "O O Si O O O O O O O Si O O O Si Si O O Si Si O O Si Si O O Si O Si Si O Si Si Si Si Si O Si Si O Si O Si O O O O O Si O O O O O O Si O O O O O O O Si O O Si O O O O O O Hf Hf Hf O O O Hf O O O O O Hf O O O Hf Hf Hf O O O Hf O O O O O Hf O O O O O O O Hf O O O O Hf O Hf O O Hf Hf O O O Hf O O O O O Hf O Hf Hf Hf Hf O Hf O O O Hf O Hf O O O O B B O O B O O O B O O B O O O Nb B Nb", "tags": "1010001011010010111101101000001110001111111110101111000010000010000101112211222121112211111212222121121221212212111112122111222222211112111222211111111111111111111111", "positions_angstrom": [[8.279, 8.62, 10.065], [10.096, 2.97, 6.121], [1.164, 8.271, 10.552], [10.276, 7.886, 8.244], [8.275, 9.634, 7.601], [0.673, 5.413, 7.363], [8.092, 5.957, 10.546], [6.567, 9.819, 5.456], [3.226, 5.82, 11.094], [10.234, 7.905, 11.385], [7.968, 6.648, 6.47], [8.837, 6.222, 14.168], [10.433, 0.871, 7.666], [6.603, 4.826, 8.462], [5.012, 6.82, 13.721], [10.237, 1.318, 6.111], [5.254, 2.641, 13.308], [7.75, 2.233, 12.494], [6.215, 1.71, 12.389], [2.438, 4.458, 11.315], [8.426, 7.992, 5.614], [4.008, 3.609, 15.46], [5.06, 3.892, 14.277], [3.906, 7.888, 8.02], [4.622, 5.271, 13.562], [9.047, 0.356, 5.487], [1.273, 0.52, 8.497], [5.052, 3.951, 6.641], [8.095, 9.594, 5.988], [8.754, 8.41, 8.553], [5.956, 3.997, 10.627], [3.974, 7.314, 10.96], [4.824, 2.867, 10.225], [2.573, 0.771, 5.957], [4.541, 2.48, 7.091], [5.128, 10.182, 6.121], [2.488, 8.226, 11.445], [9.354, 2.358, 12.34], [8.68, 7.422, 11.1], [5.546, 6.571, 10.487], [6.552, 5.429, 10.024], [4.656, 7.71, 12.474], [0.774, 4.037, 13.977], [3.458, 3.234, 11.014], [1.927, 4.289, 12.891], [2.347, 10.496, 7.392], [5.526, 1.566, 10.942], [4.578, 6.407, 7.871], [0.21, 3.084, 9.68], [1.109, 4.233, 10.386], [6.501, 4.129, 14.987], [9.7, 2.479, 10.789], [7.896, 7.128, 8.039], [5.435, 1.147, 6.803], [3.135, 2.264, 6.295], [9.962, 4.317, 7.083], [6.222, 0.221, 13.089], [4.354, 2.448, 8.698], [2.32, 7.533, 7.781], [6.473, 6.124, 6.113], [8.878, 5.3, 6.36], [1.109, 0.936, 5.276], [4.056, 8.273, 9.577], [0.96, 6.769, 8.257], [9.624, 3.639, 8.53], [4.681, 8.892, 7.006], [5.628, 5.337, 7.264], [1.353, 1.959, 9.272], [3.78, 10.468, 5.197], [1.19, 6.765, 9.829], [9.9, 3.574, 13.263], [1.094, 9.748, 9.639], [6.561, 5.531, 21.372], [7.816, 2.029, 22.953], [9.32, 3.982, 18.133], [6.426, 2.074, 19.321], [9.284, 5.533, 21.558], [6.562, 2.029, 21.371], [6.524, 0.28, 23.328], [3.511, 7.414, 17.052], [6.522, 7.286, 23.327], [10.95, 9.068, 17.827], [0.447, 5.406, 14.839], [5.647, 7.813, 17.23], [1.269, 3.781, 23.319], [10.4, 7.281, 21.846], [10.643, 3.831, 19.785], [10.632, 7.255, 19.726], [8.1, 3.796, 16.616], [4.02, 0.476, 17.538], [9.42, 0.12, 18.1], [7.818, 9.028, 22.953], [7.778, 3.636, 19.375], [4.036, 2.032, 21.567], [6.564, 9.026, 21.37], [10.398, 3.781, 21.845], [1.27, 0.28, 23.32], [6.025, 10.171, 17.272], [9.286, 9.03, 21.559], [5.24, 3.876, 19.719], [4.218, 10.22, 15.634], [5.148, 7.284, 21.857], [10.642, 9.405, 13.755], [8.965, 7.279, 23.376], [3.71, 3.781, 23.379], [8.291, 8.75, 18.464], [6.522, 3.783, 23.328], [3.058, 5.54, 17.459], [8.963, 3.781, 23.372], [2.561, 9.03, 22.953], [2.598, 3.652, 19.075], [1.268, 7.281, 23.32], [5.668, 7.218, 19.705], [10.243, 2.083, 17.891], [6.524, 5.403, 19.224], [5.948, 4.695, 17.272], [1.315, 2.093, 19.225], [1.312, 5.525, 21.363], [9.499, 10.227, 16.162], [2.562, 5.529, 22.952], [7.817, 5.531, 22.953], [3.595, 9.112, 18.176], [2.603, 0.556, 19.114], [8.508, 10.088, 12.875], [10.399, 0.282, 21.847], [4.034, 9.034, 21.567], [3.71, 0.282, 23.382], [4.034, 5.533, 21.566], [1.309, 2.029, 21.365], [8.965, 0.28, 23.374], [5.15, 0.282, 21.858], [10.667, 0.244, 19.748], [9.67, 7.294, 17.954], [1.802, 9.118, 19.333], [6.351, 9.032, 18.976], [5.15, 3.784, 21.856], [4.39, 7.549, 15.097], [3.963, 3.761, 17.397], [2.583, 7.246, 19.139], [1.311, 9.026, 21.365], [9.282, 2.03, 21.559], [2.563, 2.031, 22.951], [3.708, 7.281, 23.38], [1.63, 5.481, 19.213], [7.243, 9.445, 14.755], [5.155, 2.122, 17.749], [8.264, 5.937, 18.394], [5.318, 0.248, 19.701], [7.78, 6.9, 13.644], [1.739, 1.896, 15.835], [2.025, 8.21, 16.015], [6.564, 6.881, 14.285], [6.863, 4.22, 16.272], [9.978, 7.377, 15.884], [1.249, 2.918, 15.105], [7.8, 0.762, 18.941], [9.941, 6.325, 14.938], [10.735, 5.454, 17.768], [2.559, 2.096, 16.985], [9.804, 10.344, 13.164], [7.869, 7.58, 12.497], [1.497, 0.557, 15.636], [10.244, 1.085, 12.915], [0.585, 9.368, 15.564], [7.339, 10.089, 13.53], [5.667, 9.079, 15.696]]}, "run_times": ["melt and quench of 2 cells with the learned potential PET-MAD, 64 runs (166 atoms): 2,622 to 7,358 s each on 4 vCPUs (AMD EPYC, Intel Xeon).", "r²SCAN relaxation, 128 runs (166 atoms): 108 to 1,376 s each on 16 vCPUs (AMD EPYC, Intel Xeon).", "HSE06 single point, 4 runs (166 atoms): 600 to 848 s each on 16 vCPUs (AMD EPYC, Intel Xeon)."]}